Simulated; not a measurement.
{"formula": "BaAgAuSe2", "space_group": "Cmme", "property": "band gap", "method": {"name": "HSE06, without phonons or spin–orbit coupling, but for the values that name the coupling", "program": "dft", "known_error": "In our tests on 80 compounds of Cu or Ag, HSE06 missed the measured gap by 0.35 eV on average, and was usually too narrow."}, "notes": ["HSE06's band edges were sought on its k-mesh, at points where the ground state's bands lie at or near their edges, and where its own levels pointed to a narrower gap. So a place that symmetry doesn't fix is usually taken from those bands, and is only rough.", "The change that spin–orbit coupling makes to the gap is from HSE06 made self-consistent with it.", "Coordinates of k are in the reciprocal axes of the conventional cell."], "structure": {"cell": {"a": 6.044, "b": 14.517, "c": 5.725}, "sites": [["Ag", "4a", 0.25, 0, 0], ["Ba", "4g", 0, 0.25, 0.2568], ["Au", "4d", 0, 0, 0.5], ["Se", "8m", 0, 0.134, 0.7598]], "relaxed_in": "r²SCAN+rVV10", "starting_structure": "a calculated one from the Alexandria database"}, "values": {"band_gap_eV": 1.32, "gap_type": "indirect", "valence_top_at": "zone-boundary point k = (0, 0, 0.5)", "conduction_bottom_at": "near k = (0.4, 1, 0.42)", "least_direct_gap_eV": 1.45, "least_direct_gap_at": "zone-boundary point k = (0, 0, 0.5)", "band_gap_with_spin_orbit_eV": 1.26, "least_direct_gap_with_spin_orbit_eV": 1.38}, "ground_state": {"method": "r²SCAN+rVV10", "program": "dft", "energy_above_hull_meV_per_atom": 20, "band_gap_eV": 0.91, "band_gap_with_spin_orbit_eV": 0.85, "magnetic_order": "none"}, "run_times": {"this_property": ["HSE06 single point with band energies, 2 runs (10 atoms): 25 s (3×3×3 k-mesh, bands at 2 k-points) and 50 s (75 k-points, bands at 7 k-points) on 16 vCPUs (AMD EPYC).", "HSE06 single point (10 atoms, 75 k-points): 91 s on 16 vCPUs (AMD EPYC).", "HSE06+SOC single point with band energies (10 atoms, 3×3×3 k-mesh, bands at 2 k-points): 1.7 min on 32 vCPUs (AMD EPYC).", "Together these used 98 vCPU-minutes."]}}